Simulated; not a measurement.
{"formula": "Ca4Al6WO16", "space_group": "I-4", "property": "electronic permittivity and Born charges", "method": {"name": "HSE06 perturbation theory, with the ions held, on the structure from r²SCAN", "program": "dft", "known_error": "In our tests of HSE06 on 19 crystals without moments, the electronic permittivity was typically 2% from the measured one, and at worst 35% too low."}, "notes": ["The indices and the reflectance, at normal incidence, hold well below the gap and above the vibrations, and the polarisability is by Clausius and Mossotti's relation. A single permittivity is a mean over directions, and the single index and the reflectance follow from the mean electronic permittivity. The principal indices are listed lowest first, and the birefringence is their spread.", "Tensors have x along a and y in the plane of a and b, and a Born tensor is that of the atom at its site's listed position, with a row for each direction of the field. An element's sites are numbered in the structure's order.", "The structure's stability wasn't tested in HSE06.", "The values leave out spin–orbit coupling.", "The remaining notes are on the crystal's structure and ground state.", "In a wide-gap oxide of Ti, V, Nb, Ta, Mo or W, the gap in r²SCAN is typically 0 to 15% below the measured edge of absorption, by our tests."], "values": {"electronic_permittivity": 2.54, "refractive_index": 1.59, "principal_refractive_indices": [1.593, 1.593, 1.596], "birefringence": 0.002, "reflectance_below_the_gap": 0.052, "electronic_polarisability_Å3_per_formula_unit": 32.8, "electronic_permittivity_tensor": [[2.54, 0, 0], [0, 2.54, 0], [0, 0, 2.55]], "born_charges_e": [{"site": "Ca", "mean": 2.4, "tensor": [[2.45, 0.06, 0.11], [-0.04, 2.33, -0.02], [0, -0.01, 2.41]]}, {"site": "Al1", "mean": 2.6, "tensor": [[2.71, -0.03, 0], [0.03, 2.71, 0], [0, 0, 2.38]]}, {"site": "Al2", "mean": 2.51, "tensor": [[2.6, 0, 0], [0, 2.6, 0], [0, 0, 2.33]]}, {"site": "Al3", "mean": 2.49, "tensor": [[2.59, -0.01, -0.01], [-0.03, 2.28, 0.07], [0.02, 0.03, 2.6]]}, {"site": "W", "mean": 3.6, "tensor": [[3.57, -0.11, 0], [0.11, 3.57, 0], [0, 0, 3.66]]}, {"site": "O1", "mean": -1.9, "tensor": [[-1.84, -0.01, -0.08], [-0.06, -1.88, -0.42], [-0.02, -0.43, -1.97]]}, {"site": "O2", "mean": -1.54, "tensor": [[-1.0, 0.32, 0.28], [0.35, -2.08, -1.12], [0.3, -1.11, -1.55]]}, {"site": "O3", "mean": -1.81, "tensor": [[-1.75, -0.2, 0.11], [-0.17, -1.85, -0.5], [0.08, -0.51, -1.83]]}, {"site": "O4", "mean": -1.82, "tensor": [[-1.94, 0.48, 0.04], [0.5, -1.75, 0.08], [0.14, 0.06, -1.76]]}]}, "structure": {"cell": {"a": 9.249, "c": 9.456}, "sites": [["Ca", "8g", 0.2137, 0.2494, 0.0164], ["Al", "2a", 0, 0, 0], ["Al", "2b", 0, 0, 0.5], ["Al", "8g", 0.0158, 0.2476, 0.7437], ["W", "2c", 0, 0.5, 0.25], ["O", "8g", 0.0153, 0.8434, 0.9024], ["O", "8g", 0.0209, 0.3448, 0.1412], ["O", "8g", 0.0688, 0.1496, 0.5942], ["O", "8g", 0.1484, 0.667, 0.7081]], "relaxed_in": "r²SCAN", "starting_structure": "a calculated one from the Alexandria database"}, "ground_state": {"method": "r²SCAN", "program": "dft", "energy_above_hull_meV_per_atom": 35, "magnetic_order": "none"}, "run_times": {"this_property": ["HSE06 single point (27 atoms, 2×2×2 k-mesh): 14 s on 16 vCPUs (AMD EPYC).", "HSE06 DFPT permittivity and Born charges with their ground state (27 atoms, 2×2×2 k-mesh, further k-points of its own for the field's response): 47 s on 16 vCPUs (AMD EPYC).", "Together these used 16 vCPU-minutes."]}}